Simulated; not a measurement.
{"formula": "SrAgF5", "space_group": "C2/c", "property": "effective masses", "method": {"name": "r²SCAN without spin–orbit coupling or phonons, as the bare bands' conductivity masses, averaged over each edge's carriers at 300 K", "program": "The DFT code and BoltzTraP2 26.3.1", "known_error": "We have no test on magnets, whose masses depend strongly on the functional."}, "notes": ["A carrier's mass is the harmonic mean over directions.", "The distance to the next band is the least at one k-point, among the states within 0.1 eV of the edge.", "The moments are held in their order, which a real crystal may have lost at 300 K. Another order, even of nearly the same energy, can halve or double a heavy mass.", "Values are capped at 50 mₑ. A heavier mass is only rough, and the interpolation's noise can make it far too light.", "The remaining notes are on the crystal's structure and ground state.", "r²SCAN can choose the wrong magnetic order, or give one to a crystal that really has none."], "caution": "Some of these results are doubtful; see the notes after them.", "values": {"electron_mass_mₑ": 1.1, "electron_masses_by_direction_mₑ": {"along c": 0.38, "normal to the bc plane": 22, "along b": "over 50"}, "electron_density_of_states_mass_mₑ": 6.6, "effective_density_of_conduction_states_at_300_K_per_cm3": 4.3e+20, "distance_to_the_next_conduction_band_of_its_spin_eV": 0.0, "hole_mass_mₑ": 1.9, "hole_masses_by_direction_mₑ": {"normal to the bc plane": 1.0, "along c": 2.1, "along b": 18}, "hole_density_of_states_mass_mₑ": 5.0, "effective_density_of_valence_states_at_300_K_per_cm3": 2.8e+20, "distance_to_the_next_valence_band_of_its_spin_eV": 0.06}, "structure": {"cell": {"a": 9.648, "b": 6.857, "c": 8.151, "beta": 115.01}, "sites": [["Ag", "4a", 0, 0, 0], ["Sr", "4e", 0, 0.4555, 0.25], ["F", "4e", 0, 0.0664, 0.25], ["F", "8f", 0.0107, 0.3012, 0.9775], ["F", "8f", 0.2305, 0.0226, 0.6176]], "relaxed_in": "r²SCAN", "starting_structure": "a calculated one from the Alexandria database"}, "ground_state": {"method": "r²SCAN", "program": "dft", "energy_above_hull_meV_per_atom": 72, "magnetic_order": "antiferromagnetic"}, "notes_on_the_results": {"notes": ["Electrons: 0.38 mₑ along c, 22.2 normal to the bc plane and 83 along b, with a harmonic mean of 1.10. Their density-of-states mass, with all bands and valleys, is 6.61 mₑ. At the edge's own wavevector, the next band of its spin lies 0.03 eV higher. Among the states within 0.1 eV of the edge, that vertical distance falls to zero.", "The gap of these bands, 0.42 eV, is well under HSE06's, 2.02, so their edges may be other states than the real ones, or have other shapes.", "The magnetic cell is twice as large as the crystal's primitive cell. That folds the bands, so the next band can be the same one, brought from another wavevector.", "The remaining notes are on the crystal's structure and ground state.", "Against the structure on which the magnetic orders were first compared, the lowest one's relaxation strains the crystal by up to 1.3% and shifts atoms by up to 0.04 Å.", "Without a U, the gap in r²SCAN of a compound with moments on an open d shell can be several times too narrow."]}, "run_times": {"this_property": ["r²SCAN single point with band energies, 5 runs (28 atoms, 96 k-points, spin-polarised): from 62 s (bands at 61 k-points) to 2.6 min (bands at 320 k-points) on 16 vCPUs (AMD EPYC), summing to 10 min.", "BoltzTraP2, band interpolation and Boltzmann transport (28 atoms, 8 bands, 567 irreducible k-points): 8 s on 4 vCPUs (AMD EPYC).", "Together these used 2.8 vCPU-hours."]}}